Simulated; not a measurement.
{"material": "amorphous Hf₀.₈Y₀.₂O₁.₉ on 4H-SiC", "family": "amorphous insulators on GaN and silicon carbide", "design": {"channel": "4H-SiC", "host": "Hf", "guest": "Y", "share": 0.2, "nitrogen": 0}, "what": "one cell of amorphous Hf₀.₈Y₀.₂O₁.₉", "formula": "Hf24Y6O57", "method": "Quenched from the melt with the learned potential PET-MAD, which also gave the vibrations, and relaxed with its cell in r²SCAN (our DFT code). The gap with vibrations is from one snapshot, so its difference from the gap at rest is noisy. A gap is at Γ. It passes over one filled level for every 20 anions, and up to as many empty ones that are spread over fewer than ten atoms. The optical permittivity is from r²SCAN in VASP.", "check_against_measurements": {"summary": "Barriers for holes were compared with 18 photoemission values from three groups, mostly of simple oxides on GaN. A change of insulator within one group's values was 0.63 eV off, against 1.03 eV for predicting no change, but among the metal oxides alone it was hardly better than predicting no change. Barriers for electrons failed the same check (1.6 eV off, no better than no change), and oxynitrides, the interface's own dipole and the other properties are unchecked.", "properties": {"barrier for holes": {"bar": "missed, with an error in a change of 0.63 eV, where 0.5 was allowed and predicting no change gives 1.03", "least_change_taken_as_resolved": "0.65 eV"}}, "failed": {"barrier for electrons": "an error in a change of 1.63 eV, against a bar of 0.50 and 1.60 for predicting no change"}}, "known_limit": "Against 12 measured cases on GaN and SiC, ten of this method's conduction edges were within about 0.8 eV, as often high as low. MgO's was about 3 eV too low, and that of an oxide of Al and Ti 1.5 eV too high. So a change in the barrier for electrons between insulators was no better than predicting none.", "caveats": ["By our own rule, a cell is partly crystallised if its cations' strongest Bragg peak is over half a perfect crystal's. Glassy ones have 0.15 to 0.4 of it, and some lie between.", "The hybrid's gaps of these glasses can miss those of real films by about 2 eV either way. Silica's is 9.9 eV against a measured 8.9 (Afanas'ev and Stesmans, 2000), and MgO's barriers on GaN are 2.3 eV for holes and 0.1 for electrons, against a measured 1.2 and 2.8 (Supardan and colleagues, 2019)."], "quench_ps": 13.8, "partly_crystallised": true, "density_g_cm3": 8.553, "optical_permittivity_zz": 4.242, "gap_ev": {"r2scan": 4.53, "hse06": 5.632, "dielectric_dependent_pbe0": 6.262, "dielectric_dependent_pbe0_with_vibrations": 6.224}, "cations": {"Hf": {"anions_around": 6.375, "median_bond_angstrom": 2.108}, "Y": {"anions_around": 8.0, "median_bond_angstrom": 2.358}}, "largest_force_left_ev_angstrom": 0.027, "structure_from_learned_potential": {"lattice_angstrom": [[10.371, 0.0, 0.0], [0.0, 10.371, 0.0], [0.0, 0.0, 10.371]], "sites_fractional": [["O", 0.551, 0.7685, 0.3742], ["Hf", 0.3462, 0.0638, 0.8151], ["O", 0.8476, 0.8631, 0.7937], ["O", 0.0303, 0.467, 0.3302], ["Hf", 0.5396, 0.2495, 0.6402], ["O", 0.9169, 0.3332, 0.1293], ["O", 0.9398, 0.8298, 0.0236], ["O", 0.9511, 0.1043, 0.8354], ["Hf", 0.2702, 0.0773, 0.1433], ["O", 0.4654, 0.226, 0.834], ["Hf", 0.2752, 0.7435, 0.7038], ["Hf", 0.7748, 0.7557, 0.9711], ["O", 0.4335, 0.0396, 0.0009], ["O", 0.6267, 0.084, 0.1673], ["Y", 0.0668, 0.917, 0.8457], ["Hf", 0.8151, 0.7078, 0.666], ["O", 0.9278, 0.5771, 0.7664], ["Hf", 0.5181, 0.8798, 0.5459], ["O", 0.2106, 0.6717, 0.2236], ["O", 0.9789, 0.0724, 0.5453], ["O", 0.4722, 0.5249, 0.2222], ["O", 0.1079, 0.8405, 0.6422], ["Hf", 0.5333, 0.2401, 0.0165], ["O", 0.7298, 0.8599, 0.5556], ["O", 0.8948, 0.3383, 0.6425], ["Y", 0.7708, 0.4284, 0.4991], ["Hf", 0.1583, 0.9796, 0.5075], ["O", 0.3394, 0.6033, 0.8642], ["O", 0.1831, 0.082, 0.3299], ["O", 0.7321, 0.1998, 0.9555], ["O", 0.1554, 0.2457, 0.1432], ["Hf", 0.2754, 0.407, 0.5612], ["Hf", 0.5362, 0.9114, 0.1187], ["O", 0.3845, 0.2444, 0.513], ["Hf", 0.7859, 0.1871, 0.1723], ["O", 0.5742, 0.4435, 0.9603], ["O", 0.1138, 0.5446, 0.0273], ["Hf", 0.7881, 0.044, 0.483], ["O", 0.4327, 0.4304, 0.6657], ["O", 0.1951, 0.0807, 0.6867], ["O", 0.1871, 0.1032, 0.9454], ["O", 0.169, 0.8971, 0.0957], ["O", 0.5937, 0.0335, 0.4445], ["Hf", 0.0434, 0.2309, 0.6805], ["O", 0.1772, 0.5813, 0.6388], ["O", 0.0002, 0.352, 0.8777], ["O", 0.4754, 0.0268, 0.6748], ["O", 0.6543, 0.3998, 0.7095], ["Y", 0.1005, 0.6519, 0.4238], ["O", 0.716, 0.1183, 0.6661], ["Hf", 0.5155, 0.5543, 0.7836], ["Hf", 0.1064, 0.5194, 0.8222], ["O", 0.399, 0.2361, 0.1509], ["O", 0.933, 0.7023, 0.244], ["O", 0.8267, 0.919, 0.3263], ["O", 0.6255, 0.291, 0.4707], ["O", 0.6693, 0.7427, 0.139], ["O", 0.8145, 0.5597, 0.0322], ["Hf", 0.765, 0.0446, 0.832], ["Hf", 0.9719, 0.5282, 0.158], ["O", 0.6637, 0.9212, 0.955], ["O", 0.3235, 0.8538, 0.52], ["Y", 0.0507, 0.2517, 0.3261], ["Hf", 0.2394, 0.7159, 0.0314], ["Hf", 0.7574, 0.7269, 0.3731], ["Hf", 0.0344, 0.2112, 0.0035], ["O", 0.1897, 0.3564, 0.7377], ["Hf", 0.3916, 0.6683, 0.3012], ["O", 0.0872, 0.8568, 0.3749], ["O", 0.3065, 0.5553, 0.433], ["O", 0.1254, 0.2925, 0.5119], ["Y", 0.495, 0.1866, 0.3358], ["O", 0.6877, 0.6144, 0.5506], ["Y", 0.7979, 0.4203, 0.8508], ["O", 0.6452, 0.3265, 0.1739], ["O", 0.752, 0.5387, 0.3019], ["O", 0.4098, 0.987, 0.2479], ["O", 0.1284, 0.7158, 0.8597], ["Hf", 0.6403, 0.5193, 0.1418], ["Hf", 0.9935, 0.888, 0.2067], ["O", 0.6909, 0.6487, 0.8219], ["O", 0.4147, 0.7569, 0.1034], ["O", 0.4741, 0.7247, 0.6781], ["O", 0.8383, 0.1957, 0.3566], ["O", 0.9077, 0.6743, 0.4981], ["O", 0.2971, 0.8786, 0.8449], ["O", 0.9438, 0.0754, 0.1241]]}, "structure_after_r2scan": {"lattice_angstrom": [[10.726, 0.026, 0.179], [0.026, 10.206, 0.028], [0.179, 0.028, 10.164]], "sites_fractional": [["O", 0.5542, 0.7787, 0.3661], ["Hf", 0.342, 0.0686, 0.8132], ["O", 0.8534, 0.863, 0.7848], ["O", 0.0084, 0.4614, 0.3388], ["Hf", 0.5403, 0.2498, 0.6385], ["O", 0.9098, 0.3275, 0.1287], ["O", 0.9371, 0.8393, 0.0178], ["O", 0.957, 0.1023, 0.8384], ["Hf", 0.2728, 0.0815, 0.145], ["O", 0.4624, 0.2293, 0.8359], ["Hf", 0.2824, 0.7376, 0.7027], ["Hf", 0.7811, 0.755, 0.9685], ["O", 0.4325, 0.0334, 0.997], ["O", 0.6218, 0.0853, 0.1616], ["Y", 0.0735, 0.9133, 0.8464], ["Hf", 0.8103, 0.7091, 0.6608], ["O", 0.9237, 0.5837, 0.7681], ["Hf", 0.5187, 0.8855, 0.5406], ["O", 0.2177, 0.6601, 0.2307], ["O", 0.9818, 0.0757, 0.5356], ["O", 0.4814, 0.5305, 0.2431], ["O", 0.1159, 0.8318, 0.6422], ["Hf", 0.5356, 0.238, 0.0147], ["O", 0.72, 0.8605, 0.5562], ["O", 0.8974, 0.3368, 0.638], ["Y", 0.7746, 0.4213, 0.4894], ["Hf", 0.16, 0.972, 0.5056], ["O", 0.3542, 0.6109, 0.8719], ["O", 0.1781, 0.0746, 0.3261], ["O", 0.733, 0.2027, 0.9534], ["O", 0.1517, 0.2491, 0.1493], ["Hf", 0.28, 0.403, 0.5699], ["Hf", 0.5345, 0.9103, 0.1189], ["O", 0.3866, 0.2412, 0.5167], ["Hf", 0.7822, 0.1827, 0.173], ["O", 0.5743, 0.4447, 0.9626], ["O", 0.1014, 0.5405, 0.0334], ["Hf", 0.7888, 0.0431, 0.4852], ["O", 0.4341, 0.4318, 0.6691], ["O", 0.191, 0.0781, 0.6844], ["O", 0.1894, 0.1041, 0.9491], ["O", 0.1692, 0.8895, 0.0939], ["O", 0.6028, 0.0448, 0.4436], ["Hf", 0.0439, 0.2311, 0.68], ["O", 0.1763, 0.5768, 0.646], ["O", 0.9909, 0.3496, 0.8758], ["O", 0.4723, 0.0341, 0.6696], ["O", 0.6547, 0.3993, 0.7073], ["Y", 0.0975, 0.64, 0.4281], ["O", 0.7172, 0.1182, 0.6694], ["Hf", 0.5203, 0.5564, 0.7824], ["Hf", 0.0916, 0.5203, 0.8246], ["O", 0.3976, 0.2396, 0.1476], ["O", 0.9316, 0.7046, 0.2363], ["O", 0.8294, 0.9222, 0.3248], ["O", 0.6173, 0.3052, 0.466], ["O", 0.6693, 0.7412, 0.1364], ["O", 0.8115, 0.5568, 0.0272], ["Hf", 0.7755, 0.0449, 0.8334], ["Hf", 0.9552, 0.5227, 0.162], ["O", 0.6702, 0.9231, 0.9545], ["O", 0.3287, 0.852, 0.5119], ["Y", 0.0418, 0.2432, 0.3362], ["Hf", 0.2448, 0.7064, 0.0372], ["Hf", 0.7564, 0.7267, 0.3674], ["Hf", 0.038, 0.2132, 0.0079], ["O", 0.1861, 0.3518, 0.7467], ["Hf", 0.39, 0.6767, 0.3123], ["O", 0.086, 0.848, 0.3754], ["O", 0.3056, 0.558, 0.444], ["O", 0.1334, 0.2966, 0.5101], ["Y", 0.4979, 0.1954, 0.333], ["O", 0.6922, 0.6133, 0.5391], ["Y", 0.7946, 0.4164, 0.8469], ["O", 0.6442, 0.325, 0.1762], ["O", 0.7599, 0.5366, 0.2911], ["O", 0.4092, 0.9921, 0.2522], ["O", 0.1389, 0.7103, 0.8653], ["Hf", 0.6362, 0.5212, 0.1419], ["Hf", 0.998, 0.8878, 0.2051], ["O", 0.6892, 0.6517, 0.8204], ["O", 0.4131, 0.7576, 0.1101], ["O", 0.4772, 0.726, 0.6713], ["O", 0.8287, 0.2026, 0.3613], ["O", 0.9062, 0.684, 0.4926], ["O", 0.2964, 0.8812, 0.8359], ["O", 0.946, 0.0777, 0.13]]}, "run_times": ["r²SCAN and HSE06 on the channel's crystal in our DFT code (8 atoms): 8 s on 16 vCPUs (Intel Xeon).", "melt, quench and vibrations of the glass with PET-MAD, 6 runs (87 atoms): 1,227 to 1,283 s each on 4 vCPUs (AMD EPYC).", "r²SCAN relaxation of the glass in our DFT code, 6 runs (87 atoms): 89 to 566 s each on 16 vCPUs (AMD EPYC, Intel Xeon).", "levels of the glass in our DFT code, once with HSE06 and twice with dielectric-dependent PBE0, 6 runs (87 atoms): 328 to 394 s each on 16 vCPUs (AMD EPYC).", "melt and quench of the insulator on the channel with PET-MAD, 10 runs (267 atoms): 871 to 2,820 s each on 16 vCPUs (AMD EPYC, Intel Xeon).", "r²SCAN relaxation of the stack in our DFT code, 10 runs (363 atoms): 194 to 399 s each on 16 vCPUs (AMD EPYC, Intel Xeon)."]}